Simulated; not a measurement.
{"formula": "Ba4Bi2O", "space_group": "P2_1/m", "property": "relaxed structure and formation energy", "method": {"name": "r²SCAN+rVV10", "program": "our DFT code", "known_error": "On compounds with a large volume per atom in our tests, it missed measured formation enthalpies by 0.06 eV per atom and volumes by 1.7% on average. Its competing phases and elements may have used one too. Put on one zero, their energies agreed within 0.13 meV per atom in nine of ten, but about one magnetic run in fifty ended in another state."}, "notes": ["A learned potential took the relaxation's first steps, and DFT finished it. No distortion of lower symmetry was looked for, except any that an order of spins or orbitals brings, so the crystal may be unstable against one.", "The values with spin–orbit coupling rest on a further run, with no atom moved. All the others leave it out. In our tests on six compounds, our DFT code and VASP differed by 0.01 eV per atom on average in the coupling's effect on the formation energy.", "The hull is built from a list of measured and predicted phases of these elements, in the same method. Most of those were relaxed by a learned potential and then loosely by DFT, which in a few left the potential's cell as it was.", "Without spin–orbit coupling, which lowers free atoms of Tl, Pb, Bi and Po, the cohesive energy is too high.", "A label such as Ba1 counts that element's sites, in the structure's order.", "The formation energy is relative to bcc Ba, rhombohedral Bi and O₂ molecules.", "Its two gaps alone don't show whether spin–orbit coupling has inverted the bands.", "Without spin–orbit coupling, the gap in r²SCAN+rVV10 of a compound of Pb, Bi or Po can be far wider than the real one, as it is in PbTe and Bi₂Te₃.", "With spin–orbit coupling a gap in r²SCAN+rVV10 is usually too narrow, unless the bands are inverted, so it needn't be nearer the real one than the gap without."], "structure": {"cell": {"a": 7.297, "b": 7.651, "c": 10.478, "beta": 111.38}, "sites": [["Ba", "2e", 0.0863, 0.25, 0.3512], ["Ba", "2e", 0.1312, 0.25, 0.9513], ["Ba", "4f", 0.4808, 0.5025, 0.731], ["Bi", "2e", 0.7009, 0.25, 0.0391], ["Bi", "2e", 0.8061, 0.25, 0.5858], ["O", "2e", 0.2983, 0.25, 0.2117]], "relaxed_in": "r²SCAN+rVV10", "before_relaxation": {"source": "a calculated one from the Alexandria database", "space_group": "P2_1/m", "cell": {"a": 7.562, "b": 7.827, "c": 10.471, "beta": 110.48}, "sites": [["Ba", "2e", 0.0746, 0.25, 0.3498], ["Ba", "2e", 0.1211, 0.25, 0.9466], ["Ba", "4f", 0.4941, 0.5062, 0.7339], ["Bi", "2e", 0.6993, 0.25, 0.0392], ["Bi", "2e", 0.7948, 0.25, 0.5811], ["O", "2e", 0.2848, 0.25, 0.2069]]}}, "values": {"formation_energy_eV_per_atom": -1.678, "energy_above_hull_meV_per_atom": 51, "cohesive_energy_eV_per_atom": 4.08, "band_gap_eV": 0.98, "gap_is_direct": true, "least_direct_gap_eV": 0.98, "density_g_per_cm3": 5.99, "volume_Å3_per_atom": 38.91, "magnetic_order": "none", "formation_energy_with_spin_orbit_eV_per_atom": -1.667, "band_gap_with_spin_orbit_eV": 0.58, "least_direct_gap_with_spin_orbit_eV": 0.58, "dimensions_of_bonding": 3, "is_polar": false, "nearest_neighbours_Å": {"Ba–O": 2.42, "Ba–Bi": 3.45}, "neighbours": {"Ba1": "1 O at 2.48 Å and 4 Bi (1 at 3.45, 1 at 3.73 and 2 at 3.91 Å)", "Ba2": "1 O at 2.55 Å, 5 Bi at 3.58 to 4.01 Å and 2 Ba at 3.98 Å", "Ba3": "1 O at 2.42 Å, 4 Bi at 3.60 to 3.78 Å and 3 Ba (1 at 3.79, 1 at 3.86 and 1 at 3.98 Å)", "Bi1": "9 Ba at 3.45 to 4.01 Å", "Bi2": "8 Ba at 3.70 to 3.91 Å", "O": "4 Ba (2 at 2.42, 1 at 2.48 and 1 at 2.55 Å) [OBa₄ tetrahedron, angles 103 to 118°]"}, "lowest_mixture_of_other_formulas": [{"formula": "Ba7Bi3O2", "space_group": "I4/mmm", "share_of_atoms": 0.571, "formation_energy_eV_per_atom": -1.731, "structure_is_from": "Alexandria"}, {"formula": "Ba5Bi3O", "space_group": "I4/mcm", "share_of_atoms": 0.429, "formation_energy_eV_per_atom": -1.587, "structure_is_from": "Alexandria"}], "energy_above_that_mixture_meV_per_atom": -9}, "notes_on_the_results": {"notes": ["The crystal lies 51 meV per atom above another structure of this formula, one from the Materials Project in space group I4mm. That structure has a formation energy of −1.729 eV per atom and 37.1 Å³ per atom, and is listed with 7 atoms in its primitive cell. On its own mesh of k-points, that structure's gap is 0.9 eV in r²SCAN+rVV10 (a full calculation, which looks between those k-points, may find it up to 1 eV narrower, or closed).", "No moments survive from a start with parallel spins.", "The band gap is direct, at Γ."]}, "run_times": {"relaxation_and_ground_state": ["The learned potential PET-MAD, first guess at the structure, which DFT may not use (14 atoms): 10 s on 4 vCPUs (AMD EPYC).", "Our DFT code, r²SCAN+rVV10 single point (14 atoms, 3×3×3 k-mesh, spin-polarised): 8 s on 16 vCPUs (AMD EPYC).", "Our DFT code, r²SCAN+rVV10 single point (14 atoms, 24 k-points): 13 s on 4 vCPUs (AMD EPYC).", "Our DFT code, r²SCAN+rVV10 relaxation, 2 runs (14 atoms): 12 s (72 k-points, 2 steps) and 15 s (36 k-points, 7 steps) on 16 vCPUs (AMD EPYC).", "Our DFT code, r²SCAN+rVV10 single point with band energies, 2 runs (14 atoms, 54 k-points): 9 s (bands at 5 k-points) and 23 s (bands at 106 k-points) on 16 vCPUs (AMD EPYC).", "Our DFT code, r²SCAN+rVV10+SOC single point with band energies, 2 runs (14 atoms, 24 k-points): 23 s (bands at 12 k-points) and 28 s (with a search for the band edges over many further k-points) on 16 vCPUs (AMD EPYC).", "Together these used 33 vCPU-minutes."]}}